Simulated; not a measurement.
{"formula": "RbSr2US5", "space_group": "Immm", "property": "refractive index and optical absorption", "method": {"name": "r²SCAN+rVV10 by independent particles, moved to HSE06's gap, without excitons, local fields, phonons or spin–orbit coupling", "program": "dft", "known_error": "We have no test on magnets, and in our tests on 54 other crystals with direct gaps over 1.2 eV, it missed the refractive index measured below the gap by 3% on average."}, "notes": ["In a magnet one shift for all transitions is crude, and those within an ion's own shell, which colour many such crystals, are missing. With uranium, spin–orbit coupling could lower the edge by anything from almost nothing to about 1.2 eV, and no value from this spectrum is corrected for that. If p, d or f levels of uranium form a band edge, spin–orbit coupling mixes them, which can brighten a weak or forbidden transition, though not one that parity forbids, and can shrink the spread between polarisations. r²SCAN+rVV10 misplaces the f levels of uranium, so the transitions from or to them are unreliable.", "Spin–orbit coupling, which is left out, splits a partly filled f shell, and may change the gap and this spectrum markedly.", "The onsets share the error of HSE06's gap. We have no test on such magnets, and in our tests on four magnetic dioxides of actinides HSE06 missed the measured gap by 0.3 eV on average.", "The remaining notes are on the crystal's structure and ground state.", "A partly filled 5f shell has several states in r²SCAN, and a calculation can end in one that is up to 0.1 eV per atom above the lowest, with another gap and another ranking of the magnetic orders.", "The ground state's moments on uranium are the spins alone, without the orbital moments that spin–orbit coupling brings. The real moments on uranium, and their order, may be quite different, or they may vanish.", "r²SCAN puts the filled 5f levels of uranium too high and the empty ones too low, so the real gap may be much wider than r²SCAN's.", "With spin–orbit coupling a gap in r²SCAN+rVV10 is usually too narrow, so it needn't be nearer the real one than the gap without.", "r²SCAN+rVV10 can choose the wrong magnetic order, or give one to a crystal that really has none."], "caution": "Some of these results are doubtful; see the notes after them.", "structure": {"cell": {"a": 5.09, "b": 7.396, "c": 14.142}, "sites": [["Rb", "2a", 0, 0, 0], ["Sr", "4j", 0.5, 0, 0.2892], ["U", "2c", 0.5, 0.5, 0], ["S", "2d", 0.5, 0, 0.5], ["S", "8l", 0, 0.2351, 0.3634]], "relaxed_in": "r²SCAN+rVV10", "starting_structure": "a calculated one from the Alexandria database"}, "values": {"refractive_index_at_long_wavelengths": 2.25, "electronic_permittivity": 5.05, "refractive_index_at_589_nm": 2.49, "refractive_index_at_589_nm_by_polarisation": {"along a": 2.45, "along b": 2.47, "along c": 2.54}, "birefringence_at_long_wavelengths": 0.109, "birefringence_at_589_nm": 0.088, "abbe_number": null, "onset_of_direct_absorption_at_1_per_μm_eV": 2.23, "onset_above_band_gap_eV": 0.17, "onset_of_direct_absorption_at_10_per_μm_eV": 2.78, "direct_absorption_at_589_nm_per_μm": 0.026, "efficiency_of_an_ideal_solar_cell_0.5_μm_thick_by_direct_absorption_percent": 15.8}, "ground_state": {"method": "r²SCAN+rVV10", "program": "dft", "energy_above_hull_meV_per_atom": 55, "magnetic_order": "antiferromagnetic"}, "notes_on_the_results": {"notes": ["Every transition is moved up by 0.81 eV, which makes the least direct gap 2.09 eV, as in HSE06. The band gap in HSE06 is 2.06 eV, and without phonons nothing is absorbed between the two.", "The transition across r²SCAN+rVV10's least direct gap is forbidden or nearly so: its Kane energy 2|p|²/m is under 0.01 eV. The first transition at that point whose mean Kane energy is 1 eV or more lies 2.92 eV higher.", "Some polarisation reaches 1 per μm at 2.16 eV, and at 2.41 eV all of them do, a spread of 0.25 eV. By axis, it is first reached at 2.35 eV along a, 2.16 eV along b and 2.41 eV along c.", "Up to 9 eV, the mean ε₂, smoothed by 0.1 eV, has peaks of 3.6 at 3.1 eV, 5.8 at 6.0 eV and 5.0 at 8.2 eV.", "Light of 589 nm lies above the direct gap, so the index there is the real part of a complex one, which we haven't tested and which can change fast with the wavelength. The mean index rises by 0.2472 from 656 to 486 nm, for an Abbe number of 6.0, which doesn't count, since the crystal absorbs at or near those wavelengths.", "Sunlight (AM1.5G) offers 13.3 mA/cm² above the band gap of 2.06 eV, of which a film 500 nm thick on a mirror, with no reflection at its front, absorbs 9.8. With only the radiative loss of a perfect absorber with that gap, a film's efficiency would be 15.8%."]}, "run_times": {"this_property": ["HSE06 single point with band energies (18 atoms, 18 k-points, bands at 6 k-points, spin-polarised): 8.2 min on 16 vCPUs (Intel Xeon).", "HSE06 single point with band energies (18 atoms, 18 k-points, bands at 6 k-points, spin-polarised): 4.9 min on 32 vCPUs (Intel Xeon).", "PBEsol+U single point, 2 runs (18 atoms, 5 k-points, spin-polarised): 14 to 39 s each on 4 vCPUs (Intel Xeon).", "PBEsol+U search for the lowest filling of the orbitals (18 atoms, 5 k-points, spin-polarised, light settings): 2.4 min on 4 vCPUs (Intel Xeon).", "r²SCAN+rVV10 single point with independent-particle optics, 2 runs (18 atoms, 96 k-points, spin-polarised): 86 s (1 k-point for the optics, 73 empty bands) and 19 min (138 empty bands, k·p interpolation between the k-points) on 16 vCPUs (Intel Xeon).", "Together these used 11 vCPU-hours."]}}